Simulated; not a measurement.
{"formula": "DyMn2Ge2", "space_group": "I4/mmm", "property": "magnetic ground state among collinear orders", "method": {"name": "r²SCAN", "program": "our DFT code", "known_error": "On metals of V to Ni other than oxides and halides in our tests, it told rightly whether a magnet has a net moment or is an antiferromagnet in 82 of 96, made strong magnets' net moments 14% too large on average, and gave moments to 13 of 22 that have no magnetic order. Its competing phases and elements may have used one too. Put on one zero, their energies agreed within 0.13 meV per atom in nine of ten, but about one magnetic run in fifty ended in another state."}, "notes": ["The moments are spins alone, and a site's is that within a sphere whose radius is about 0.4 of its atom's shortest bond.", "Dy is calculated as trivalent, with its 4f electrons held in the core, so their moment and levels are left out. Its PAW file is pslibrary's, regenerated with an added f projector that was set by agreement with VASP.", "r²SCAN can give a metal moments that are too large, or that the real one lacks, and can choose the wrong order.", "r²SCAN's large moments on Mn made several metals' volumes over 5% too large in our tests."], "caution": "Some of these results are doubtful; see the notes after them.", "structure": {"cell": {"a": 4.068, "c": 10.863}, "sites": [["Dy", "2a", 0, 0, 0], ["Mn", "4d", 0, 0.5, 0.25], ["Ge", "4e", 0, 0, 0.3846]], "relaxed_in": "r²SCAN", "starting_structure": "a calculated one from the Materials Project"}, "values": {"magnetic_order_without_4f_moments": "antiferromagnetic", "kind_of_order_is_decided_in_this_method": true, "net_moment_without_4f_moments_μB_per_formula_unit": 0.0, "site_moments_without_4f_moments_μB": {"Mn": [3.51, -3.51]}, "list_of_orders": [{"order": "the ground state's order (spins opposed in all of the Mn–Mn pairs at 2.88 Å and half at 5.43 Å)", "energy_meV_per_magnetic_atom": -59}, {"order": "spins opposed in all of the Mn–Mn pairs at 2.88 Å and all at 5.43 Å", "energy_meV_per_magnetic_atom": -54}, {"order": "spins opposed in all of the Mn–Mn pairs at 2.88 Å and none at 5.43 Å", "energy_meV_per_magnetic_atom": -34}, {"order": "parallel spins", "energy_meV_per_magnetic_atom": 0}]}, "ground_state": {"method": "r²SCAN", "program": "our DFT code", "energy_above_hull_meV_per_atom": 0}, "notes_on_the_results": {"notes": ["By their coarse meshes of k-points, the list's energies can be several meV off.", "Spins are opposed in all of the Mn–Mn pairs at 2.88 Å and in none at 4.07 Å.", "This is the lowest state found from 19 collinear starts. The list's distances and energies, per Mn, are from rougher runs with fewer k-points, on one structure close to the final one. With the two compared states relaxed and with the full k-points, this state lies 57 meV per Mn below parallel spins. The list leaves out further states, from +14.7 up.", "In its magnetic order, a distortion shifts atoms by up to 0.03 Å, which is averaged out in the structure that is given."]}}